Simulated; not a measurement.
{"formula": "Hf4FeP", "space_group": "P4/mcc", "property": "relaxed structure and formation energy", "method": {"name": "r²SCAN", "program": "dft", "known_error": "On magnetic metals in our tests, it missed measured formation enthalpies by 0.08 eV per atom and volumes by 2% on average. Its competing phases and elements may have used one too. Put on one zero, their energies agreed within 0.13 meV per atom in nine of ten, but about one magnetic run in fifty ended in another state."}, "notes": ["A learned potential took the relaxation's first steps, and DFT finished it. No distortion of lower symmetry was looked for, except any that an order of spins or orbitals brings, so the crystal may be unstable against one.", "The values with spin–orbit coupling rest on a further run, with no atom moved and the spins started along c. All the others leave it out.", "The hull is built from a list of measured and predicted phases of these elements, in the same method. Most of those were relaxed by a learned potential and then loosely by DFT, which in a few left the potential's cell as it was.", "In our tests the cohesive energies of 22 transition metals missed by 0.4 eV per atom on average, and a compound carries its elements' errors in proportion.", "The states at the Fermi level are averaged over about 0.1 eV.", "The formation energy is relative to hcp Hf, ferromagnetic bcc Fe and black P (measured enthalpies usually start from red P or else from white P, which lies higher).", "Our list of phases has no other structure of this formula, so none was compared.", "r²SCAN puts the magnetic metals Cr, Fe and Co too low in energy beside many of their compounds, so one that has been made can seem unstable, most of all where that element is among its competing phases. In our tests, the formation energies of CoSb, Co₂P, Zr₂Co, HfCo₂, FeGe, FeSi and Cr₃Si lay about 0.1 to 0.2 eV per atom above measured ones, but those of Pt's alloys with Cr or Fe (CrPt₃, FePt, FePt₃ and Fe₃Pt) lay about as far below.", "r²SCAN can give a metal moments that are too large, or that the real one lacks, and can choose the wrong order."], "structure": {"cell": {"a": 6.405, "c": 5.277}, "sites": [["Hf", "8m", 0.1599, 0.3358, 0], ["Fe", "2a", 0, 0, 0.25], ["P", "2c", 0.5, 0.5, 0.25]], "relaxed_in": "r²SCAN", "before_relaxation": {"source": "a calculated one from the Materials Project", "space_group": "P4/mcc", "cell": {"a": 6.222, "c": 5.597}, "sites": [["Hf", "8m", 0.1622, 0.3254, 0], ["Fe", "2a", 0, 0, 0.25], ["P", "2c", 0.5, 0.5, 0.25]]}}, "values": {"formation_energy_eV_per_atom": -0.517, "energy_above_hull_meV_per_atom": 120, "cohesive_energy_eV_per_atom": 6.1, "band_gap_eV": 0.0, "states_at_fermi_level_per_eV_per_atom": 0.69, "unenhanced_sommerfeld_coefficient_mJ_per_K2_per_mol_of_atoms": 1.62, "density_g_per_cm3": 12.28, "volume_Å3_per_atom": 18.04, "magnetic_order": "ferromagnetic", "kind_of_order_is_decided_in_this_method": true, "net_moment_μB_per_formula_unit": 0.86, "formation_energy_with_spin_orbit_eV_per_atom": -0.521, "band_gap_with_spin_orbit_eV": 0.0, "states_at_fermi_level_with_spin_orbit_per_eV_per_atom": 0.68, "dimensions_of_bonding": 3, "is_polar": false, "nearest_neighbours_Å": {"Fe–Fe": 2.64, "P–P": 2.64, "Hf–Fe": 2.72}, "neighbours": {"Hf": "2 Fe at 2.72 Å, 2 P at 2.76 Å and 11 Hf at 2.94 to 3.42 Å", "Fe": "2 Fe at 2.64 Å and 8 Hf at 2.72 Å", "P": "2 P at 2.64 Å and 8 Hf at 2.76 Å"}, "lowest_mixture_of_other_formulas": [{"formula": "Hf3P", "space_group": "P4_2/n", "share_of_atoms": 0.667, "formation_energy_eV_per_atom": -0.86, "structure_is_from": "the Materials Project"}, {"formula": "HfFe2", "space_group": "Fd-3m", "share_of_atoms": 0.25, "formation_energy_eV_per_atom": -0.256, "structure_is_from": "the Materials Project"}, {"formula": "Hf", "share_of_atoms": 0.083}], "energy_above_that_mixture_meV_per_atom": 120}, "notes_on_the_results": {"notes": ["The relaxed crystal is itself among the listed phases, one from the Materials Project, and the Materials Project or the COD lists a sample in its space group."]}, "run_times": {"relaxation_and_ground_state": ["r²SCAN single point, 9 runs (12 atoms): from 18 s (48 k-points, spin-polarised) to 76 s (180 k-points, spin-polarised, light settings) on 4 vCPUs (AMD EPYC), summing to 6.1 min.", "r²SCAN single point, 13 runs (spin-polarised): from 18 s (12 atoms, 384 k-points) to 4.2 min (48 atoms, 96 k-points) on 16 vCPUs (AMD EPYC), summing to 11 min.", "r²SCAN relaxation, 7 runs (spin-polarised): from 29 s (12 atoms, 384 k-points, 4 steps) to 3.7 min (48 atoms, 96 k-points, 4 steps) on 16 vCPUs (AMD EPYC), summing to 10 min.", "r²SCAN single point (12 atoms, 200 k-points, spin-polarised, light settings): 2.3 min on 4 vCPUs (AMD EPYC).", "r²SCAN single point (24 atoms, 128 k-points, spin-polarised, light settings): 56 s on 16 vCPUs (AMD EPYC).", "r²SCAN single point with band energies (12 atoms, 384 k-points, bands at 118 k-points, spin-polarised): 32 s on 16 vCPUs (AMD EPYC).", "r²SCAN single point with density of states (12 atoms, 108 k-points, 864-point k-mesh for the density of states, spin-polarised): 20 s on 16 vCPUs (AMD EPYC).", "r²SCAN+SOC single point with density of states (12 atoms, 108 k-points, 864-point k-mesh for the density of states): 5.0 min on 16 vCPUs (AMD EPYC).", "Together these used 8.0 vCPU-hours."]}}